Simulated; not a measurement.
{"series": "Core levels after adsorption of the hydrides of Ge, As, Se and Br on bare monoclinic HfO₂(001)", "what_changes": "the element", "about": "These values are gathered from the members' own records, and the series may have further members that aren't given here. A pair of members is compared in the methods that have both. The methods disagree on it if two put it in opposite orders, each by more than any stated margin, and it's otherwise too close to tell if one is within that margin. Signs are counted likewise. A percentage is null where the mean size is within the margin. Agreement between methods doesn't show that they're right.", "quantities": [{"quantity": "shift of the named atom's line from the free molecule's, in eV", "methods_and_checks": ["Plane-wave PAW DFT in VASP 6.6.1, as the difference of total energies with and without a core hole, corrected on a surface for the hole's periodic images. Each functional takes the same structure, which r²SCAN+rVV10 in our DFT code relaxed, mostly from a learned potential's proposal. Each element's binding energies are tied to one measured line, so the functionals' agreement on their size shows little, and it's their changes between members that test them. The runs have a frozen core, and on our test molecules r²SCAN's 2p shifts of Al, Si, P and S were on average 6 to 7% larger than all-electron PySCF's, by up to 0.6 eV, and some metals' were off by as large a share or more. A small shift whose initial- and final-state parts nearly cancel can be off by a larger one. A member with unlike atoms of an element gives the sort that its note names. Unless the quantity names an element, that atom can be of another element from one member to the next, as the one that binds comes first. Outside metals each face has its own zero, its vacuum level, so a change of binding energy between faces includes that of their potentials, and spectra wouldn't show it as it stands. Members can differ in their site and coverage, and their own records have the known errors."], "members": [{"member": "GeH4", "note": "3d5/2 of Ge in GeH4, bonded to 4 H; counted from free GeH4's Ge bonded to 4 H; its sort is unchecked against measurements", "r²SCAN": -0.16, "HSE06": -0.1, "PBEsol": -0.27}, {"member": "AsH3", "note": "3d5/2 of As in AsH3, bonded to 3 H, and to Hf of the surface; counted from free AsH3's As bonded to 3 H; its sort is unchecked against measurements", "r²SCAN": -0.17, "HSE06": -0.1, "PBEsol": -0.25}], "agreement": {"margin": 0.1, "all methods": {"on_each_member's_sign": {"agree": 0, "disagree": 0, "too_close_to_tell": 2}, "on_each_pair's_order": {"agree": 0, "disagree": 0, "too_close_to_tell": 1}}, "HSE06 against r²SCAN": {"on_each_member's_sign": {"agree": 0, "disagree": 0, "too_close_to_tell": 2}, "on_each_pair's_order": {"agree": 0, "disagree": 0, "too_close_to_tell": 1}, "mean_difference": 0.065, "mean_absolute_difference_as_percent_of_the_mean_size": 39.4, "mean_absolute_difference_in_changes_between_members_as_percent_of_their_mean_size": null}, "PBEsol against r²SCAN": {"on_each_member's_sign": {"agree": 2, "disagree": 0}, "on_each_pair's_order": {"agree": 0, "disagree": 0, "too_close_to_tell": 1}, "mean_difference": -0.095, "mean_absolute_difference_as_percent_of_the_mean_size": 57.6, "mean_absolute_difference_in_changes_between_members_as_percent_of_their_mean_size": null}}}, {"quantity": "shift from the substrate's own line, of a surface atom that the species has changed, in eV", "methods_and_checks": ["Plane-wave PAW DFT in VASP 6.6.1, as the difference of total energies with and without a core hole, corrected on a surface for the hole's periodic images. Each functional takes the same structure, which r²SCAN+rVV10 in our DFT code relaxed, mostly from a learned potential's proposal. Each element's binding energies are tied to one measured line, so the functionals' agreement on their size shows little, and it's their changes between members that test them. The runs have a frozen core, and on our test molecules r²SCAN's 2p shifts of Al, Si, P and S were on average 6 to 7% larger than all-electron PySCF's, by up to 0.6 eV, and some metals' were off by as large a share or more. A small shift whose initial- and final-state parts nearly cancel can be off by a larger one. A member with unlike atoms of an element gives the sort that its note names. Unless the quantity names an element, that atom can be of another element from one member to the next, as the one that binds comes first. Outside metals each face has its own zero, its vacuum level, so a change of binding energy between faces includes that of their potentials, and spectra wouldn't show it as it stands. Members can differ in their site and coverage, and their own records have the known errors."], "members": [{"member": "GeH4", "note": "4f7/2 of surface Hf bonded to 5 O and H; its sort is unchecked against measurements", "r²SCAN": 0.01, "HSE06": 0.02, "PBEsol": 0.01}, {"member": "AsH3", "note": "4f7/2 of surface Hf bonded to 5 O, and to As of the species; its sort is unchecked against measurements", "r²SCAN": -0.04, "HSE06": -0.04, "PBEsol": -0.03}], "agreement": {"margin": 0.1, "all methods": {"on_each_member's_sign": {"agree": 0, "disagree": 0, "too_close_to_tell": 2}, "on_each_pair's_order": {"agree": 0, "disagree": 0, "too_close_to_tell": 1}}, "HSE06 against r²SCAN": {"on_each_member's_sign": {"agree": 0, "disagree": 0, "too_close_to_tell": 2}, "on_each_pair's_order": {"agree": 0, "disagree": 0, "too_close_to_tell": 1}, "mean_difference": 0.005, "mean_absolute_difference_as_percent_of_the_mean_size": null, "mean_absolute_difference_in_changes_between_members_as_percent_of_their_mean_size": null}, "PBEsol against r²SCAN": {"on_each_member's_sign": {"agree": 0, "disagree": 0, "too_close_to_tell": 2}, "on_each_pair's_order": {"agree": 0, "disagree": 0, "too_close_to_tell": 1}, "mean_difference": 0.005, "mean_absolute_difference_as_percent_of_the_mean_size": null, "mean_absolute_difference_in_changes_between_members_as_percent_of_their_mean_size": null}}}]}